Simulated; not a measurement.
{"material": "amorphous SiO₂/largely crystalline HfO₂ with an oxide layer of 75% P and 25% Ti", "family": "dipole layers between amorphous silica and largely crystalline hafnia", "design": {"dopant": "P", "codopant": "Ti", "share": 25}, "added_cations_1e14_per_cm2": {"P": 5.44, "Ti": 1.81}, "method": "Learned potentials made this structure. NEP89 quenched the two films, and PET-MAD relaxed them, and then, with every mass set to 25 u, melted the middle of the stack at 5000 K, held it at 3200 K for 4.5 ps, cooled it to 1400 K in 9 ps and then to 100 K, and relaxed it. r²SCAN at 500 eV (PAW, Γ point, dipole correction) then relaxed it for up to 12 steps, towards 0.12 eV/Å. Atoms tagged 0 stayed where the potentials put them, and those tagged 2 moved as one body. The undoped stacks' and crystalline oxides' values were calculated beforehand in the DFT code, with the same PAW files. A threshold shift is the vacuum step of a blank, which is the same stack with a layer of HfO₂, less this stack's. Each film's order is measured by the strongest Bragg peak of its outermost 12 cations, which is 1 in a perfect crystal. With only that many atoms, even a glass has a sizeable peak by chance. They are mostly atoms that are held during the melt, so either film can be less ordered nearer the layer. A cell counts only if a chain of bonds to oxygen joins the silica to the hafnia. By our own rule, a bond is within 1.25 times the sum of two covalent radii, or 3.1 Å for Ag, Cd, Hg, Tl, Pb, Bi and Po. This test wasn't applied to the blank's cells, or to those of the check against measurements. In trials with P alone, no chain of bonds joined the silica to the hafnia in 3 of 16 cells. The shift of such a cell is that of two separate faces with the oxide between them, and not of a bonded gate stack.", "check_against_measurements": "This method missed its check: for six elements, differences between mean shifts were 0.32 V off, where 0.25 was allowed and predicting no change gives 0.44. That supports a large change's direction, and not its size. The other quantities are unchecked. No measured shift was compared for P. Measured with Ti alone, in other stacks: about +0.25 V for 1 nm of its oxide (Maeng et al., Applied Physics Letters 96, 082905, 2010).", "limits": "There is no silicon channel, gate metal or fixed charge, and the layer was put at the interface by hand. The potentials have no explicit long-range electrostatics. PET-MAD's energies favour large dipoles more than r²SCAN's do, so it probably exaggerates differences between layers. The slab's free faces can set its gap. The melt's height is fixed by an assumed volume for each oxide, which the added thickness mostly repeats.", "zero_of_the_shifts": "The blank only adds HfO₂ to HfO₂, which should shift nothing, yet its vacuum step lies 0.26 ± 0.05 V from that of the stack with no layer, for an unknown cause. So the zero of these shifts is unsure by about that much, and those from the blank were mostly more negative than the measured ones.", "threshold_shift_of_all_cells_V": {"mean": -0.419, "standard_error": 0.09, "cells": 112, "mean_from_the_stack_with_no_layer": -0.178}, "r2SCAN": {"vacuum_step_hafnia_less_silica_eV": -2.223, "slab_gap_eV": 3.452, "highest_filled_state_shares": {"Si": 0.03, "O": 0.96, "Hf": 0.0, "Ti": 0.0, "P": 0.01}, "lowest_empty_state_shares": {"Si": 0.0, "O": 0.21, "Hf": 0.03, "Ti": 0.75, "P": 0.01}, "threshold_shift_V": 0.39, "largest_force_left_eV_per_angstrom": 0.461, "dopants": {"P": {"effective_coordination_number": 3.94, "oxygen_bond_angstrom": 1.537, "share_of_its_oxygens_on_Si": 0.21, "share_of_its_oxygens_on_Hf": 0.62}, "Ti": {"effective_coordination_number": 3.65, "oxygen_bond_angstrom": 1.8, "share_of_its_oxygens_on_Si": 0.25, "share_of_its_oxygens_on_Hf": 0.38}}, "strongest_Bragg_peak_of_the_outermost": {"Hf": 1.0, "Si": 0.52}, "fewest_bonds_to_cut_to_part_the_films": 5, "Si_O_Si_bridges": 43, "oxygens_on_one_Si": 10, "O_O_bonds": 0}, "structure_from_the_learned_potentials": {"cell_angstrom": [10.5, 10.5, 30.0], "elements": "Si O O O O Si O Si O O O O O O O O Si O O O O Si Si O Si Si Si Si O O O O O O O O O Si O O O Si Si O O O Si O Si Si Si Si O O Si O O O O O O O Si Si O O Si Si O Si O O Hf O O O Hf O O Hf O Hf Hf Hf O O O Hf Hf Hf O O O O O O O O O O O Hf O Hf Hf O O O Hf Hf O Hf O Hf O O O O O Hf Hf O O O O O Hf O O O O Hf Hf O Hf O O O O O O O Hf Hf Ti P O P Ti O O P P O O O O P O P O O O O O O O O O O O", "tags": "111110011001101000000000011101110111111111001001100110110110101100000001212111111121211212121212122122221121111111212222212221112212211122221222111111111111111111111111111", "positions_angstrom": [[2.514, 9.619, 10.768], [3.957, 2.904, 12.77], [7.9, 10.078, 12.597], [2.187, 8.096, 10.257], [3.908, 10.302, 10.273], [8.188, 0.898, 6.73], [1.486, 5.811, 5.081], [3.476, 7.816, 15.043], [0.489, 6.54, 11.714], [5.612, 6.841, 7.078], [10.018, 4.666, 8.341], [8.146, 3.423, 9.521], [9.655, 4.813, 13.133], [2.063, 1.444, 7.701], [8.728, 8.937, 10.311], [3.98, 1.221, 5.753], [5.26, 0.381, 6.323], [0.76, 6.857, 7.397], [5.217, 0.581, 7.924], [10.128, 4.132, 5.834], [8.543, 2.496, 7.057], [6.962, 6.324, 7.876], [1.515, 7.2, 5.99], [6.756, 0.891, 5.918], [4.861, 9.972, 9.032], [1.822, 6.649, 10.816], [9.306, 2.405, 10.062], [7.881, 1.196, 12.347], [9.312, 0.175, 5.756], [1.159, 3.026, 13.341], [8.467, 5.58, 10.956], [5.113, 5.156, 12.968], [3.102, 7.544, 6.204], [10.42, 9.49, 12.179], [3.048, 2.918, 15.295], [2.51, 9.529, 12.352], [6.265, 9.458, 9.655], [10.144, 3.28, 12.756], [1.429, 0.07, 10.027], [10.274, 1.72, 8.969], [6.527, 5.496, 9.22], [5.616, 3.285, 12.764], [1.259, 4.335, 5.795], [4.125, 8.691, 8.339], [1.654, 5.614, 9.62], [7.865, 5.227, 7.011], [2.407, 1.551, 6.071], [8.79, 7.503, 12.62], [9.454, 6.096, 12.118], [0.943, 5.465, 8.218], [9.067, 4.085, 7.09], [7.736, 9.157, 9.059], [6.385, 1.758, 12.566], [0.387, 9.993, 7.62], [8.924, 9.004, 11.922], [9.021, 2.143, 13.189], [1.448, 0.438, 5.375], [8.439, 1.278, 10.824], [6.076, 3.341, 14.383], [7.754, 7.709, 8.309], [10.254, 3.183, 11.138], [8.077, 10.421, 8.075], [7.334, 4.602, 10.314], [2.719, 3.33, 13.759], [0.643, 8.482, 5.438], [5.111, 9.277, 5.999], [0.287, 9.986, 5.997], [4.492, 8.036, 6.882], [2.027, 2.975, 5.337], [0.948, 0.635, 8.622], [1.867, 4.512, 7.298], [9.28, 5.894, 16.967], [8.438, 9.756, 23.38], [7.382, 0.472, 15.005], [4.558, 9.749, 24.866], [5.91, 5.186, 20.799], [9.279, 1.127, 20.788], [0.872, 1.331, 16.436], [9.665, 1.63, 19.01], [8.04, 7.35, 17.484], [4.918, 8.586, 15.472], [5.23, 0.008, 20.821], [0.604, 0.994, 24.477], [1.084, 9.648, 13.741], [7.323, 1.007, 23.097], [9.176, 8.166, 18.889], [2.185, 0.638, 18.879], [5.855, 1.002, 24.491], [5.488, 6.982, 19.835], [3.195, 6.24, 23.386], [0.404, 10.114, 20.763], [1.749, 9.742, 24.905], [3.535, 6.374, 21.183], [4.558, 6.243, 24.868], [4.097, 5.848, 18.887], [1.75, 6.239, 24.905], [0.31, 3.917, 17.064], [7.003, 6.255, 24.919], [1.753, 2.74, 24.904], [8.809, 6.118, 21.249], [4.608, 4.499, 22.903], [0.606, 7.992, 24.482], [4.604, 0.997, 22.905], [0.605, 4.492, 24.48], [2.33, 6.689, 19.421], [2.025, 4.613, 20.01], [4.561, 2.751, 24.86], [7.19, 6.29, 18.989], [7.726, 4.716, 20.247], [9.839, 8.298, 20.726], [5.967, 1.904, 17.258], [1.9, 1.032, 20.82], [1.053, 6.162, 17.92], [0.293, 4.612, 20.982], [9.851, 1.006, 22.893], [3.289, 2.56, 21.285], [9.855, 8.001, 22.898], [4.608, 7.992, 22.908], [9.808, 9.756, 24.851], [5.854, 4.502, 24.493], [8.441, 6.255, 23.386], [2.736, 8.628, 18.742], [7.326, 8.004, 23.1], [7.004, 2.753, 24.913], [7.0, 9.753, 24.91], [5.886, 8.745, 20.63], [4.002, 4.354, 20.583], [3.302, 10.084, 21.266], [2.077, 0.992, 23.089], [9.809, 6.25, 24.859], [8.435, 2.982, 21.243], [8.439, 2.756, 23.382], [3.194, 9.743, 23.388], [8.442, 9.802, 21.256], [9.762, 2.104, 17.165], [9.765, 9.966, 14.785], [9.852, 4.504, 22.897], [2.081, 7.99, 23.096], [7.325, 4.509, 23.102], [2.077, 4.491, 23.091], [0.543, 2.541, 21.062], [9.811, 2.752, 24.853], [5.856, 7.999, 24.495], [3.193, 2.744, 23.382], [2.503, 1.26, 15.86], [3.778, 5.804, 12.958], [3.17, 6.041, 11.564], [6.139, 2.423, 18.702], [6.83, 2.207, 15.542], [2.216, 0.668, 14.264], [6.371, 3.911, 11.404], [10.4, 5.19, 17.741], [3.166, 10.065, 18.354], [5.548, 8.002, 17.906], [0.766, 6.77, 20.717], [7.971, 8.714, 15.992], [2.729, 5.01, 13.776], [5.269, 7.422, 16.509], [3.254, 10.27, 16.844], [8.515, 10.101, 15.643], [3.868, 7.205, 13.588], [7.308, 3.418, 18.695], [1.996, 8.336, 14.993], [8.838, 0.299, 16.959], [4.847, 3.11, 19.15], [9.791, 4.766, 19.166], [6.444, 6.552, 16.175], [4.526, 10.416, 18.946], [3.839, 6.746, 16.298], [8.314, 2.929, 16.037], [6.496, 1.334, 19.776]]}, "structure_after_r2SCAN": {"cell_angstrom": [10.5, 10.5, 30.0], "elements": "Si O O O O Si O Si O O O O O O O O Si O O O O Si Si O Si Si Si Si O O O O O O O O O Si O O O Si Si O O O Si O Si Si Si Si O O Si O O O O O O O Si Si O O Si Si O Si O O Hf O O O Hf O O Hf O Hf Hf Hf O O O Hf Hf Hf O O O O O O O O O O O Hf O Hf Hf O O O Hf Hf O Hf O Hf O O O O O Hf Hf O O O O O Hf O O O O Hf Hf O Hf O O O O O O O Hf Hf Ti P O P Ti O O P P O O O O P O P O O O O O O O O O O O", "tags": "111110011001101000000000011101110111111111001001100110110110101100000001212111111121211212121212122122221121111111212222212221112212211122221222111111111111111111111111111", "positions_angstrom": [[2.531, 9.804, 10.875], [4.184, 3.137, 12.733], [7.925, 10.164, 12.719], [2.237, 8.252, 10.462], [3.937, 10.368, 10.286], [8.188, 0.898, 6.73], [1.486, 5.811, 5.081], [3.319, 8.042, 15.126], [0.577, 6.633, 11.787], [5.612, 6.841, 7.078], [10.018, 4.666, 8.341], [8.185, 3.438, 9.573], [9.76, 4.852, 13.102], [2.063, 1.444, 7.701], [8.678, 8.982, 10.367], [3.98, 1.221, 5.753], [5.26, 0.381, 6.323], [0.76, 6.857, 7.397], [5.217, 0.581, 7.924], [10.128, 4.132, 5.834], [8.543, 2.496, 7.057], [6.962, 6.324, 7.876], [1.515, 7.2, 5.99], [6.756, 0.891, 5.918], [4.861, 9.972, 9.032], [1.882, 6.754, 10.854], [9.367, 2.426, 10.078], [8.036, 1.282, 12.451], [9.312, 0.175, 5.756], [1.38, 3.168, 13.241], [8.655, 5.663, 10.878], [5.262, 5.522, 13.009], [3.102, 7.544, 6.204], [10.377, 9.555, 12.254], [3.337, 3.053, 15.196], [2.467, 9.968, 12.468], [6.255, 9.446, 9.655], [10.322, 3.35, 12.716], [1.426, 0.149, 10.051], [10.262, 1.719, 8.946], [6.586, 5.522, 9.254], [5.835, 3.419, 12.84], [1.259, 4.335, 5.795], [4.125, 8.691, 8.339], [1.665, 5.76, 9.617], [7.865, 5.227, 7.011], [2.407, 1.551, 6.071], [8.795, 7.532, 12.645], [9.542, 6.168, 12.127], [0.943, 5.465, 8.218], [9.067, 4.085, 7.09], [7.73, 9.158, 9.065], [6.578, 1.922, 12.706], [0.387, 9.993, 7.62], [8.886, 9.053, 11.977], [9.252, 2.193, 13.222], [1.448, 0.438, 5.375], [8.536, 1.319, 10.908], [6.222, 3.635, 14.474], [7.754, 7.709, 8.309], [10.371, 3.215, 11.101], [8.077, 10.421, 8.075], [7.467, 4.692, 10.339], [2.916, 3.515, 13.698], [0.643, 8.482, 5.438], [5.111, 9.277, 5.999], [0.287, 9.986, 5.997], [4.492, 8.036, 6.882], [2.027, 2.975, 5.337], [0.948, 0.635, 8.622], [1.867, 4.512, 7.298], [9.039, 6.675, 17.48], [8.06, 10.885, 23.938], [7.499, 1.192, 15.407], [4.18, 10.878, 25.424], [5.502, 6.227, 21.245], [8.873, 2.197, 21.253], [0.954, 2.594, 16.72], [9.226, 2.486, 19.408], [7.877, 8.196, 17.926], [4.494, 9.124, 15.674], [4.942, 0.984, 21.313], [0.226, 2.124, 25.034], [0.995, 9.861, 13.815], [6.945, 2.136, 23.654], [8.848, 9.113, 19.391], [1.829, 1.596, 19.396], [5.477, 2.131, 25.048], [5.071, 7.973, 20.167], [2.817, 7.369, 23.943], [-0.012, 11.197, 21.33], [1.371, 10.871, 25.462], [3.147, 7.413, 21.744], [4.18, 7.373, 25.425], [3.609, 6.78, 19.426], [1.372, 7.368, 25.462], [0.112, 4.78, 17.909], [6.625, 7.385, 25.476], [1.375, 3.87, 25.461], [8.259, 7.376, 21.797], [4.23, 5.628, 23.46], [0.228, 9.122, 25.039], [4.226, 2.126, 23.462], [0.227, 5.621, 25.038], [1.907, 7.732, 20.104], [1.629, 5.644, 20.624], [4.183, 3.88, 25.417], [6.812, 7.338, 19.425], [7.352, 5.824, 20.794], [9.345, 9.288, 21.28], [5.852, 2.837, 17.758], [1.526, 2.03, 21.347], [0.713, 7.15, 18.538], [-0.057, 5.545, 21.576], [9.473, 2.136, 23.451], [2.869, 3.642, 21.836], [9.477, 9.13, 23.455], [4.23, 9.121, 23.466], [9.43, 10.885, 25.409], [5.476, 5.631, 25.05], [8.063, 7.384, 23.943], [2.415, 9.622, 19.46], [6.948, 9.133, 23.658], [6.626, 3.882, 25.47], [6.622, 10.882, 25.467], [5.481, 9.698, 21.032], [3.638, 5.351, 21.044], [2.991, 11.186, 21.821], [1.699, 2.121, 23.646], [9.431, 7.379, 25.416], [8.129, 4.128, 21.779], [8.061, 3.885, 23.939], [2.816, 10.872, 23.945], [8.009, 10.893, 21.799], [9.735, 2.917, 17.589], [9.715, 10.368, 14.914], [9.474, 5.633, 23.454], [1.703, 9.12, 23.653], [6.947, 5.638, 23.659], [1.699, 5.621, 23.648], [0.141, 3.53, 21.51], [9.433, 3.881, 25.411], [5.478, 9.128, 25.052], [2.815, 3.873, 23.94], [2.365, 1.778, 16.085], [3.887, 6.05, 13.02], [3.255, 6.221, 11.619], [5.876, 3.409, 19.197], [6.789, 2.853, 15.964], [1.824, 0.883, 14.717], [6.583, 4.107, 11.552], [10.128, 6.105, 18.397], [2.826, 11.012, 18.923], [4.858, 8.818, 18.21], [0.318, 7.819, 21.333], [7.967, 9.507, 16.451], [2.87, 5.181, 13.817], [4.914, 8.13, 16.851], [2.91, 10.996, 17.406], [8.663, 10.768, 15.924], [3.852, 7.442, 13.72], [6.945, 4.506, 19.265], [1.806, 8.445, 14.982], [9.269, 0.994, 17.12], [4.532, 4.002, 19.658], [9.417, 5.849, 19.811], [6.258, 7.483, 16.706], [4.194, 11.441, 19.466], [3.73, 7.131, 16.486], [8.259, 3.627, 16.481], [6.262, 2.324, 20.295]]}, "notes_on_the_results": {"note": "This is one small cell. Its step scatters from cell to cell by 0.6 to 1.2 V, depending on the layer, so only the mean of many is a prediction. A state's shares are as the DFT code divides it among the atoms, and another division would give other shares. In 32 of the 112 cells in the mean, cutting 3 bonds or fewer would part the two films. The other 80 have a mean shift of −0.44 ± 0.11 V."}, "run_times": ["melt and quench of 2 cells with the learned potential PET-MAD, 64 runs (171 atoms): 2,286 to 6,537 s each on 4 vCPUs (AMD EPYC, Intel Xeon).", "r²SCAN relaxation, 127 runs (171 atoms): 95 to 1,172 s each on 16 vCPUs (AMD EPYC, Intel Xeon).", "HSE06 single point, 3 runs (171 atoms): 509 to 821 s each on 16 vCPUs (AMD EPYC, Intel Xeon)."]}